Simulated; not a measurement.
{"formula": "Hf4N3S", "space_group": "P6_3/mmc", "property": "band gap", "method": {"name": "HSE06, without phonons or spin–orbit coupling", "program": "dft", "known_error": "In our tests HSE06 closed several narrow gaps, of up to 0.3 eV, and an optical one of 0.75 eV. A zero can also be false where the real crystal has a lower symmetry."}, "notes": ["The calculation keeps the crystal's symmetry, so it could miss a gap that needs orbitals or charges to order, or atoms to pair."], "structure": {"cell": {"a": 3.256, "c": 22.465}, "sites": [["Hf", "4e", 0, 0, 0.1696], ["Hf", "4f", "1/3", "2/3", 0.0594], ["N", "2a", 0, 0, 0], ["N", "4f", "1/3", "2/3", 0.6128], ["S", "2c", "1/3", "2/3", 0.25]], "relaxed_in": "r²SCAN", "starting_structure": "a calculated one from the Open Quantum Materials Database"}, "values": {"band_gap_eV": 0.0}, "ground_state": {"method": "r²SCAN", "program": "dft", "energy_above_hull_meV_per_atom": 104, "band_gap_eV": 0.0, "band_gap_with_spin_orbit_eV": 0.0, "magnetic_order": "none"}, "run_times": {"this_property": ["HSE06 single point with band energies (16 atoms, 128 k-points, bands at 8 k-points): 66 s on 16 vCPUs (Intel Xeon)."]}}